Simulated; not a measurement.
{"formula": "Cr2MnRu", "space_group": "Pmmm", "property": "relaxed structure and formation energy", "method": {"name": "r²SCAN", "program": "dft", "known_error": "On magnetic metals in our tests, it missed measured formation enthalpies by 0.08 eV per atom and volumes by 2% on average. Its competing phases and elements may have used any of our builds. Put on one zero, their energies agreed within 0.13 meV per atom in nine of ten, but about one magnetic run in fifty ended in another state."}, "notes": ["A learned potential took the relaxation's first steps, and DFT finished it. No distortion of lower symmetry was looked for, except any that an order of spins or orbitals brings, so the crystal may be unstable against one.", "The hull is built from a list of measured and predicted phases of these elements, in the same method. Most of those were relaxed by a learned potential and then loosely by DFT, which in a few left the potential's cell as it was.", "In our tests the cohesive energies of 22 transition metals missed by 0.4 eV per atom on average, and a compound carries its elements' errors in proportion.", "The states at the Fermi level are averaged over about 0.1 eV.", "A label such as Cr1 counts that element's sites, in the structure's order.", "Our list of phases has no other structure of this formula, so none was compared.", "r²SCAN puts the magnetic metals Cr, Fe and Co too low in energy beside many of their compounds, so one that has been made can seem unstable, most of all where that element is among its competing phases. In our tests, the formation energies of CoSb, Co₂P, Zr₂Co, HfCo₂, FeGe, FeSi and Cr₃Si lay about 0.1 to 0.2 eV per atom above measured ones, but those of Pt's alloys with Cr or Fe (CrPt₃, FePt, FePt₃ and Fe₃Pt) lay about as far below.", "r²SCAN can give a metal moments that are too large, or that the real one lacks, and can choose the wrong order.", "r²SCAN's large moments on Cr made several metals' volumes over 5% too large in our tests."], "structure": {"cell": {"a": 2.991, "b": 4.224, "c": 4.257}, "sites": [["Cr", "1a", 0, 0, 0], ["Cr", "1f", 0.5, 0.5, 0], ["Mn", "1d", 0.5, 0, 0.5], ["Ru", "1g", 0, 0.5, 0.5]], "relaxed_in": "r²SCAN", "before_relaxation": {"source": "a calculated one from the Alexandria database", "space_group": "Pmmm", "cell": {"a": 2.986, "b": 4.149, "c": 4.157}, "sites": [["Cr", "1a", 0, 0, 0], ["Cr", "1f", 0.5, 0.5, 0], ["Mn", "1d", 0.5, 0, 0.5], ["Ru", "1g", 0, 0.5, 0.5]]}}, "values": {"formation_energy_eV_per_atom": -0.021, "energy_above_hull_meV_per_atom": 56, "cohesive_energy_eV_per_atom": 4.15, "band_gap_eV": 0.0, "states_at_fermi_level_per_eV_per_atom": 0.63, "unenhanced_sommerfeld_coefficient_mJ_per_K2_per_mol_of_atoms": 1.47, "density_g_per_cm3": 8.03, "volume_Å3_per_atom": 13.45, "magnetic_order": "ferrimagnetic", "kind_of_order_is_decided_in_this_method": true, "net_moment_μB_per_formula_unit": 3.11, "dimensions_of_bonding": 3, "is_polar": false, "nearest_neighbours_Å": {"Cr–Cr": 2.59, "Mn–Ru": 2.59}, "neighbours": {"Cr1": "6 Cr (4 at 2.59 and 2 at 2.99 Å), 4 Mn at 2.60 Å and 4 Ru at 3.00 Å", "Cr2": "6 Cr (4 at 2.59 and 2 at 2.99 Å), 4 Ru at 2.60 Å and 4 Mn at 3.00 Å", "Mn": "4 Ru at 2.59 Å, 8 Cr (4 at 2.60 and 4 at 3.00 Å) and 2 Mn at 2.99 Å", "Ru": "4 Mn at 2.59 Å, 8 Cr (4 at 2.60 and 4 at 3.00 Å) and 2 Ru at 2.99 Å"}, "lowest_mixture_of_other_formulas": [{"formula": "CrMn2Ru", "space_group": "Fm-3m", "share_of_atoms": 0.5, "formation_energy_eV_per_atom": -0.155, "structure_is_by_analogy": true}, {"formula": "Cr", "share_of_atoms": 0.375}, {"formula": "Ru", "share_of_atoms": 0.125}], "energy_above_that_mixture_meV_per_atom": 56}, "notes_on_the_results": {"notes": ["The formation energy is relative to antiferromagnetic bcc Cr, antiferromagnetic δ-Mn (lower in r²SCAN than its usual form) and hcp Ru."]}, "run_times": {"relaxation_and_ground_state": ["The learned potential PET-OMat, first guess at the structure, which DFT may not use (4 atoms): 9 s on 4 vCPUs (Intel Xeon).", "r²SCAN single point (4 atoms, 160 k-points, spin-polarised): 27 s on 4 vCPUs (Intel Xeon).", "r²SCAN relaxation, 5 runs (spin-polarised): from 17 s (4 atoms, 756 k-points, 7 steps) to 42 s (8 atoms, 7×7×7 k-mesh, 10 steps) on 16 vCPUs (Intel Xeon), summing to 2.4 min.", "r²SCAN single point, 14 runs (spin-polarised, light settings): from 11 s (4 atoms, 560 k-points) to 48 s (8 atoms, 288 k-points) on 4 vCPUs (Intel Xeon), summing to 6.5 min.", "r²SCAN single point, 2 runs (8 atoms, spin-polarised): 11 s (288 k-points, light settings) and 18 s (810 k-points) on 16 vCPUs (Intel Xeon).", "r²SCAN single point with band energies (4 atoms, 3,872 k-points, bands at 606 k-points, spin-polarised): 21 s on 16 vCPUs (Intel Xeon).", "Together these used 80 vCPU-minutes."]}}